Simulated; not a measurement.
{"formula": "Al2Mo3O12", "space_group": "P2_1/c", "property": "the electronic and static permittivities, Born charges and optical vibrations at Γ", "method": {"name": "the dielectric response, starting from the crystal as relaxed in r²SCAN+D3", "program": "our DFT code", "run_in": "r²SCAN+D3", "as_run": ["Our DFT code calculated the response to a field and the vibrations at Γ by perturbation theory in r²SCAN+D3, for the relaxed crystal."], "by_quantity": ["birefringence: r²SCAN+D3, of the electrons alone, at long wavelengths; in size", "refractive index: r²SCAN+D3, of the electrons alone, at long wavelengths"], "in_general": "Perturbation theory gives the electronic permittivity and, except in most magnets, the Born charges. Where it can't take the ground state's functional, another stands in. Harmonic vibrations give the ions' part. Against measurements, r²SCAN's electronic permittivity was typically 5% off (HSE06's 2%), at worst 31% high or 66% low, and the top frequency 3%. Across 120 crystals, r²SCAN's static permittivity was typically 4% off below 20, and 21% above. Our DFT code gives the electrons' response and force constants. A repeat uses VASP. Our own scripts take slopes where runs give only forces or Berry phases, impose symmetry and sum rules, find the modes, and apply Gonze and Lee's formulas."}, "notes": ["Our DFT code calculated the response to a field and the vibrations at Γ by perturbation theory in r²SCAN+D3, for the relaxed crystal."], "caution": "Some of these results are doubtful; see the notes after them.", "values": {"electronic_permittivity": 3.14, "static_permittivity": 6.8, "refractive_index": 1.771, "birefringence": 0.021, "lowest_optical_vibration_at_Γ_in_cm⁻¹": 35, "highest_vibration_at_Γ_without_the_longitudinal_shift_in_cm⁻¹": 1052, "highest_vibration_at_Γ_with_the_longitudinal_shift_in_cm⁻¹": 1052}, "structure": {"cell": {"a": 15.326, "b": 8.956, "c": 15.276, "beta": 109.38}, "sites": [["Al", "4e", 0.0451, 0.0406, 0.1744], ["Al", "4e", 0.1849, 0.025, 0.567], ["Al", "4e", 0.3192, 0.5341, 0.4381], ["Al", "4e", 0.4155, 0.5151, 0.811], ["Mo", "4e", 0.0194, 0.7453, 0.0166], ["Mo", "4e", 0.1374, 0.1273, 0.7766], ["Mo", "4e", 0.2121, 0.6308, 0.8609], ["Mo", "4e", 0.2485, 0.1131, 0.1085], ["Mo", "4e", 0.3854, 0.6151, 0.2349], ["Mo", "4e", 0.4878, 0.2473, 0.4943], ["O", "4e", -0.0017, 0.6081, 0.5838], ["O", "4e", 0.0251, 0.6888, 0.4091], ["O", "4e", 0.0513, 0.5009, 0.2798], ["O", "4e", 0.0709, 0.1153, 0.5041], ["O", "4e", 0.0946, 0.1885, 0.2653], ["O", "4e", 0.1237, 0.655, 0.0773], ["O", "4e", 0.1208, 0.6012, 0.7561], ["O", "4e", 0.1403, 0.0751, 0.1214], ["O", "4e", 0.1725, 0.0897, 0.6806], ["O", "4e", 0.1921, 0.5404, 0.9545], ["O", "4e", 0.2364, 0.1175, 0.8768], ["O", "4e", 0.2277, 0.6756, 0.3795], ["O", "4e", 0.2456, 0.207, 0.561], ["O", "4e", 0.272, 0.5225, 0.5362], ["O", "4e", 0.2974, 0.5621, 0.1331], ["O", "4e", 0.3154, 0.5614, 0.8511], ["O", "4e", 0.3349, 0.1047, 0.2179], ["O", "4e", 0.3645, 0.5512, 0.3354], ["O", "4e", 0.3913, 0.6883, 0.7372], ["O", "4e", 0.412, 0.1057, 0.9966], ["O", "4e", 0.4019, 0.6864, 0.4994], ["O", "4e", 0.4418, 0.1503, 0.3898], ["O", "4e", 0.4898, 0.5364, 0.2338], ["O", "4e", 0.4983, 0.6285, 0.91]], "relaxed_in": "r²SCAN+D3", "starting_structure": "a measured one from the Crystallography Open Database"}, "notes_on_the_results": {"notes": ["Electronic permittivity ε∞, with the ions held: 3.14 along b, and from 3.10 to 3.18 in the plane of a and c, with a mean of 3.14. Well below the gap and above the vibrations, the mean gives a refractive index of 1.771, and the birefringence is 0.021.", "Born charges in e, as means over directions, with their range over an element's sites: Al +4.25 to +4.45, Mo +3.81 to +4.02, O −1.87 to −1.61.", "Static permittivity, with the ions free and the cell held: 6.85 along b, and from 6.58 to 6.83 in the plane of a and c, with a mean of 6.75. Of the 3.62 that the ions add to the mean, 0.24 comes from the vibration at 439 cm⁻¹ (kinetic energy 62% Al and 30% O). The lowest vibration that adds 0.1 or more is at 380 cm⁻¹ (79% O and 13% Al), and adds 0.18. The polar vibrations' mean frequency, weighted by what each adds and taken over inverse squares, is 370 cm⁻¹. That leaves out those under 103 cm⁻¹, which together add only 0.10.", "Optical vibrations at Γ, without the longitudinal shift, run from 35 to 1052 cm⁻¹, and number 405. The lowest one's kinetic energy is 58% O and 37% Mo, and the highest one's 89% O and 11% Mo. With the field that a long polar wave brings, the highest frequency in any direction is 1052 cm⁻¹."], "on_the_method": {"caveats": ["D3's coefficients change steeply with this crystal's size, which may have given it a false cell, energy, modulus or magnetic order."]}}, "run_times": {"this_calculation": ["Our DFT code, r²SCAN+D3 DFPT Γ-point phonons, permittivity and Born charges with their ground state (136 atoms, 9 k-points, further k-points of its own for the field's response): 64 min on 16 vCPUs (AMD EPYC)."]}}